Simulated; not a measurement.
{"formula": "CaLaPt2", "space_group": "Fm-3m", "property": "optical response and colour of a metal", "method": {"name": "r²SCAN", "program": "dft", "known_error": "In our tests on 21 metals, its reflectance near 633 nm missed the measured one by 4 percentage points in the median, but by 19 to 28 in copper, TiN and AuAl₂, and in an earlier test by 38 in VN."}, "notes": ["The spectrum is that of independent particles, without local fields or spin–orbit coupling. The free electrons' damping isn't calculated, but taken as 0.1 eV. The transitions between bands are smeared by 0.1 eV, and their lifetimes, which would smooth peaks and dips, are left out.", "A reflectance is a flat surface's at normal incidence, and the colour is that of its mirror reflection in daylight. They and ε are means over polarisations. The film is free-standing and has that mean ε, and the sunlight is AM1.5G. The sphere is far smaller than the wavelength, and a value for a range is a mean over photon energy.", "r²SCAN misplaces the f levels of La, so the transitions from or to them are unreliable.", "The lowest plasmon is taken as the first energy at which ε₁ rises through zero with an ε₂ under 2, or under 5 if that zero is sharp. The strongest peak of energy loss can lie far higher. Over 8 eV ε₁ often grazes zero, so the plasmon can be many eV wide, and another zero could have counted. Its energy hasn't been tested against measurement.", "The remaining notes are on the crystal's structure and ground state.", "The crystal lies 59 meV per atom above another structure of this formula, one from Alexandria in space group Amm2."], "values": {"unscreened_plasma_energy_of_free_electrons_eV": 5.55, "lowest_plasmon_eV": 10.68, "interband_onset_eV": null, "reflectance_percent": {"450 nm": 43, "550 nm": 53, "633 nm": 53, "650 nm": 53}, "permittivity_at_633_nm": {"ε1": -0.47, "ε2": 19}, "interband_ε2": {"0.5 eV": 7.5, "0.75 eV": 3.4, "1 eV": 2.6, "1.25 eV": 7.1, "1.5 eV": 20, "2 eV": 18, "3 eV": 10, "5 eV": 11}, "plasmonic_quality_−ε1/ε2_at_633_nm": 0.03, "colour_CIELAB": {"L*": 78, "a*": -3, "b*": 9, "C*": 9}, "sunlight_absorbed_by_an_opaque_piece_percent": 45, "daylight_through_a_10_nm_film_percent": 28, "absorption_of_a_small_sphere_in_water_um2_per_um3": {"400 to 700 nm": 19, "700 to 1350 nm": 8.2}, "mean_interband_ε2_from_800_to_2500_nm": 7.2}, "structure": {"cell": {"a": 7.134}, "sites": [["Ca", "4a", 0, 0, 0], ["La", "4b", 0.5, 0.5, 0.5], ["Pt", "8c", 0.25, 0.25, 0.25]], "relaxed_in": "r²SCAN", "starting_structure": "a calculated one from the Alexandria database"}, "ground_state": {"method": "r²SCAN", "program": "dft", "energy_above_hull_meV_per_atom": 59, "magnetic_order": "none"}, "notes_on_the_results": {"notes": ["The mean ε₁ first rises through zero at 1.16 eV, but with an ε₂ of 6.0 that is too damped to count as a plasmon. The lowest zero that is sharp, or has little loss, is the plasmon at 10.68 eV.", "Up to 8 eV, the mean ε₂ of the transitions between bands has local peaks of 21 at 1.7 eV and 11 at 5.1 eV. It is already over 1 at 0.3 eV, the lowest energy that is looked at, so no onset is given. A clear window, in which it stays under 1 just above the plasmon, is looked for only where the plasmon lies under 5 eV.", "Between 0.5 and 5 eV, a small sphere of it in water absorbs with its most prominent peak at 1.11 eV, where its cross-section for each volume is 22 μm² per μm³ and ε is −3.7 + 5.5i. By 5 eV that cross-section has risen further, to 38. The sphere's plasmon needs ε₁ near −3.5 and a small ε₂."]}, "run_times": {"this_property": ["r²SCAN single point with independent-particle optics (4 atoms, 9×9×9 k-mesh, 84 bands, k·p interpolation between the k-points): 26 s on 4 vCPUs (Intel Xeon)."]}}